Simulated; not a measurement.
{"formula": "Pr3Sb5O12", "space_group": "I-43m", "property": "orbital make-up of the electronic states", "method": {"name": "r²SCAN, with Löwdin's projections of the states", "program": "our DFT code", "known_error": "In our tests on 61 crystals, our DFT code and VASP agreed within 0.05 eV on a centre and 1 point on a share nine times in ten, but another choice of orbitals often changes a share by 10 to 60% of itself, and typically moves a centre by 0.1 eV, or by 0.3 for an early metal's d and 0.7 for a metal's p."}, "notes": ["Our DFT code projects the states on free atoms' orbitals, made orthogonal by Löwdin's method, and our own script averages over energy, so counts and shares are approximate.", "A shell's centre is the mean energy of the middle 80% of its filled states, over all its element's atoms, and its marks are the means around their 10% and 90% points. Its count includes its share of the bonds, so a formally empty shell has one too.", "What a shell has below the lowest energy that is counted, as in the 2s bands of N, O and F, is left out, so its count can be short.", "Energies are from the valence-band top, and states are counted down to −12 eV, or −17 for Sb 5s. A shell may have gaps between its marks, so its centre is a mean and needn't be a level. Weight in a distant band can pull a mark far out, and the centre too.", "The shares of the highest filled and the lowest empty state are means over any states that are degenerate with them. Those within 0.3 eV can differ, since a flatter band nearby can outweigh that state.", "The rest of the states lies in shells that aren't named, such as most elements' outer s, or in no orbital, as between the atoms. Most metals' empty p shells aren't projected on, so their neighbours' counts and shares take in part of that weight.", "The d shell of Pr is wide enough to take in part of the neighbours' states, so its weight in the filled states can be too high.", "These states are calculated without spin–orbit coupling, which would split Sb 5p.", "The remaining notes are on the crystal's structure and ground state.", "Pr is calculated as trivalent, with its 4f electrons held in the core, so their moment and levels are left out. Its PAW file is pslibrary's, regenerated with an added f projector that was set by agreement with VASP.", "Pr's filled 4f level can really lie above the anions' bands, and narrow the gap greatly.", "The gap in r²SCAN is usually too narrow, unless a real 4f level lies inside it.", "The ground state's values with spin–orbit coupling are our DFT code's without it, plus the changes that VASP finds in r²SCAN, since our DFT code can't add it with our PAW files that hold 4f electrons in the core."], "values": {"filled_shells": {"Pr 5d": {"electrons_per_atom": 1.2, "centre_eV": -3.14, "lower_mark_eV": -5.2, "upper_mark_eV": -1.5}, "Sb 5s": {"electrons_per_atom": 1.5, "centre_eV": -6.03, "lower_mark_eV": -8.7, "upper_mark_eV": -0.3}, "Sb 5p": {"electrons_per_atom": 1.6, "centre_eV": -3.21, "lower_mark_eV": -5.2, "upper_mark_eV": -0.4}, "O 2p": {"electrons_per_atom": 5.0, "centre_eV": -2.68, "lower_mark_eV": -5.5, "upper_mark_eV": -1.1}}, "shares_within_0.3_eV_of_the_valence_band_top_percent": {"O 2p": 53, "Sb 5p": 23, "Sb 5s": 20, "Pr 5d": 1, "the rest": 3}, "shares_within_0.3_eV_of_the_conduction_band_bottom_percent": {"Sb 5p": 50, "Pr 5d": 16, "O 2p": 14, "Sb 5s": 4, "the rest": 16}, "shares_of_the_highest_filled_state_percent": {"O 2p": 55, "Sb 5p": 21, "Sb 5s": 21, "the rest": 3}, "shares_of_the_lowest_empty_state_percent": {"Sb 5p": 55, "O 2p": 16, "Pr 5d": 6, "Sb 5s": 4, "the rest": 18}}, "structure": {"cell": {"a": 11.112}, "sites": [["Pr", "12d", 0.25, 0.5, 0], ["Sb", "8c", 0.2476, 0.2476, 0.2476], ["Sb", "12e", 0.2797, 0, 0], ["O", "24g", 0.0971, 0.0971, 0.3897], ["O", "24g", 0.138, 0.138, 0.6671]], "relaxed_in": "r²SCAN", "starting_structure": "a measured one from the Crystallography Open Database"}, "ground_state": {"method": "r²SCAN", "program": "our DFT code", "energy_above_hull_meV_per_atom": 0, "magnetic_order_without_4f_moments": "none"}, "run_times": {"this_property": ["Our DFT code, r²SCAN single point with density of states (40 atoms, 4×4×4 k-mesh, 7×7×7 k-mesh for the density of states): 95 s on 16 vCPUs (AMD EPYC)."]}}